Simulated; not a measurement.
{"formula": "CsPbPSe4", "space_group": "Pnma", "property": "spin–orbit splittings at the band edges", "method": {"name": "r²SCAN with spin–orbit coupling", "program": "dft", "known_error": "In our tests on 11 semiconductors with no atom heavier than tellurium, r²SCAN's split-off energies were typically 5% under the measured ones (in Carrier and Wei, arXiv:cond-mat/0403409), while its gaps are usually too narrow, and its spin splittings have had only one test against measurement (Sakano et al., arXiv:1205.3005)."}, "notes": ["The bands, and so the gap, were made self-consistent with spin–orbit coupling, with no atom moved.", "The crystal has an inversion, which with time reversal keeps every level twofold, so no band's spins are split.", "Coordinates of k are in the reciprocal axes of the conventional cell.", "The remaining notes are on the crystal's structure and ground state.", "With spin–orbit coupling a gap in r²SCAN+rVV10 is usually too narrow, so it needn't be nearer the real one than the gap without."], "caution": "The crystal's structure or ground state is in some doubt; see the notes after the results.", "values": {"r²SCAN_gap_without_the_coupling_eV": 1.93, "r²SCAN_gap_with_the_coupling_eV": 1.79, "valence_top_at": "near k = (0, 0.25, 0.17)", "conduction_bottom_at": "near k = (0, 0, 0.48)", "valence_spin_splitting_meV": 0, "valence_spin_splitting_coefficient_α_eV_Å": 0, "conduction_spin_splitting_meV": 0, "conduction_spin_splitting_coefficient_α_eV_Å": 0}, "measured": ["Measured: band gap 2.08 eV (orthorhombic)."], "structure": {"cell": {"a": 18.29, "b": 7.077, "c": 6.723}, "sites": [["Cs", "4c", 0.2116, 0.25, 0.0106], ["Pb", "4c", 0.4798, 0.25, 0.7861], ["P", "4c", 0.4077, 0.25, 0.2789], ["Se", "4c", 0.0251, 0.25, 0.1444], ["Se", "4c", 0.3372, 0.25, 0.5432], ["Se", "8d", 0.114, 0.499, 0.5921]], "relaxed_in": "r²SCAN+rVV10", "starting_structure": "a calculated one from the Materials Project"}, "ground_state": {"method": "r²SCAN+rVV10", "program": "dft", "energy_above_hull_meV_per_atom": 0, "magnetic_order": "none"}, "notes_on_the_results": {"notes": ["Without the coupling, neither edge is a threefold level that lies clear of the other bands, so no split-off energy is given.", "The remaining notes are on the crystal's structure and ground state.", "The ground state's band edges weren't searched for again with spin–orbit coupling, so its gap with that may be too wide.", "Spin–orbit coupling narrows the gap in r²SCAN+rVV10 little, if at all. In our tests on such compounds of Pb, Bi or Po, that gap was typically 20 to 30% narrower than HSE06's, which may itself be too wide."]}, "run_times": {"this_property": ["r²SCAN single point (28 atoms, 12 k-points): 35 s on 4 vCPUs (Intel Xeon).", "r²SCAN single point (28 atoms, 50 k-points): 9 s on 16 vCPUs (AMD EPYC).", "r²SCAN single point with band energies, 3 runs (28 atoms, 12 k-points): from 11 s (bands at 23 k-points) to 32 s (bands at 39 k-points) on 16 vCPUs, summing to 55 s.", "r²SCAN+SOC single point with band energies (28 atoms, 12 k-points, with a search for the band edges over many further k-points): 61 s on 16 vCPUs (Intel Xeon).", "Together these used 36 vCPU-minutes."]}}